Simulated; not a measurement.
{"formula": "C10H10Cl2N2Pd", "space_group": "C2/c", "property": "Bader charges", "method": {"name": "r²SCAN+rVV10, with Bader's analysis of the density", "program": "our DFT code", "known_error": "In our tests on over 100 crystals, our DFT code's and VASP's mean charges of an element differed by 0.01 e in the median, and by about 0.3 e at most, in perchlorates, where our DFT code's match a calculation with all the electrons."}, "notes": ["Sites are numbered by element in the order of the structure's list, and are given only where an element's atoms differ by 0.05 e or more.", "A Bader charge is not an oxidation state: in a salt it's usually smaller, and in an alloy it also counts how the atoms share the space.", "Our own script averages the atoms' charges, and gives any maximum of the density on a bond between two like atoms of a non-metal or metalloid to those atoms.", "The remaining notes are on the crystal's structure and ground state.", "In a crystal of molecules, the gap in r²SCAN+rVV10 was typically 35 to 45% narrower than by G₀W₀ in our tests."], "values": {"mean_charges_e": {"N": -1.28, "H": 0.1, "Pd": 0.75, "C": 0.19, "Cl": -0.57}, "charges_of_unlike_sites_e": {"C1": -0.03, "C2": -0.02, "C3": 0.51, "C4": 0.0, "C5": 0.5, "C6": -0.02}, "mean_basin_volumes_Å3": {"N": 12.0, "H": 6.2, "Pd": 18.3, "C": 10.7, "Cl": 31.6}}, "structure": {"cell": {"a": 8.749, "b": 15.326, "c": 8.228, "beta": 93.43}, "sites": [["N", "4e", 0, 0.0056, 0.25], ["N", "4e", 0, 0.7415, 0.25], ["H", "4e", 0, 0.2569, 0.25], ["H", "4e", 0, 0.4905, 0.25], ["H", "8f", 0.1101, 0.4251, 0.5223], ["H", "8f", 0.109, 0.264, 0.5342], ["H", "8f", 0.1769, 0.173, 0.0788], ["H", "8f", 0.1682, 0.0115, 0.0842], ["Pd", "4e", 0, 0.8732, 0.25], ["C", "4e", 0, 0.1863, 0.25], ["C", "4e", 0, 0.5611, 0.25], ["C", "8f", 0.0602, 0.3026, 0.6282], ["C", "8f", 0.0608, 0.3928, 0.6238], ["C", "8f", 0.0942, 0.05, 0.1567], ["C", "8f", 0.0977, 0.1402, 0.1546], ["Cl", "8f", 0.235, 0.371, 0.23]], "relaxed_in": "r²SCAN+rVV10", "starting_structure": "a measured one from the Crystallography Open Database"}, "ground_state": {"method": "r²SCAN+rVV10", "program": "our DFT code", "energy_above_hull_meV_per_atom": 236, "magnetic_order": "none"}, "notes_on_the_results": {"notes": ["The remaining notes are on the crystal's structure and ground state.", "Its volume ends 6% smaller than in the measured structure from which it began. The calculation leaves out thermal and zero-point expansion."]}, "run_times": {"this_property": ["Our DFT code, r²SCAN+rVV10 single point with Bader charges (50 atoms, 80 k-points): 21 s on 16 vCPUs (Intel Xeon)."]}}